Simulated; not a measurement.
{"formula": "MgC2O4·2H2O", "space_group": "Fddd", "property": "lattice thermal conductivity", "of": {"temperature_K": 300}, "method": {"name": "harmonic phonons by finite displacements in r²SCAN+rVV10", "program": "Our DFT code for the forces and phonopy 4.13 for the interpolation, with our own scripts for the force constants and sums", "known_error": "In our tests of r²SCAN, 11 of 136 crystals with a measured structure had an imaginary mode, and in 7 crystals whose lowest mode was at 20i to 73i cm⁻¹, VASP's lay within 9 cm⁻¹ of it."}, "notes": ["Wavevectors q are in the reciprocal axes of the conventional cell.", "The remaining notes are on the crystal's structure and ground state.", "The gap in r²SCAN+rVV10 is typically 20 to 30% too narrow, by our tests."], "structure": {"origin_choice": 2, "cell": {"a": 5.388, "b": 12.239, "c": 15.294}, "sites": [["Mg", "8a", 0.125, 0.125, 0.125], ["H", "32h", 0.1054, 0.3366, 0.0728], ["C", "16g", 0.125, 0.125, 0.574], ["O", "16f", 0.125, 0.2915, 0.125], ["O", "32h", 0.0828, 0.3723, 0.7872]], "relaxed_in": "r²SCAN+rVV10", "starting_structure": "a measured one from the Crystallography Open Database"}, "values": {"conductivity_W_per_m_K": null}, "ground_state": {"method": "r²SCAN+rVV10", "program": "our DFT code", "energy_above_hull_meV_per_atom": 40, "magnetic_order": "none"}, "notes_on_the_results": {"notes": ["No conductivity was calculated, since the Boltzmann equation needs every phonon to be real.", "There are imaginary modes at 4 of the 5 wavevectors that were calculated. The lowest calculated mode is 70i cm⁻¹ at the zone-boundary point q = (0, 1, 0). It has 90% of its kinetic energy on O, and moves the atoms mostly along a. O moves furthest. So the crystal would distort at 0 K, unless zero-point motion prevents it. Heat can make such a structure stable, which harmonic phonons can't show."]}, "run_times": {"this_property": ["Our DFT code, r²SCAN+rVV10 single point (26 atoms, 48 k-points): 14 s on 4 vCPUs (AMD EPYC).", "Our DFT code, r²SCAN+rVV10 single point, 95 runs: from 6 s (26 atoms, 48 k-points) to 16 s (52 atoms, 24 k-points) on 16 vCPUs, summing to 19 min.", "Our DFT code, r²SCAN DFPT permittivity and Born charges with their ground state (26 atoms, 45 k-points, further k-points of its own for the field's response): 12 s on 16 vCPUs (AMD EPYC).", "phonopy, phonon spectrum and thermal properties from given force constants (26 atoms): 16 s on 4 vCPUs (AMD EPYC).", "phonopy, phonon density of states from given force constants (26 atoms): 7 s on 4 vCPUs (AMD EPYC).", "Together these used 5.1 vCPU-hours."]}}